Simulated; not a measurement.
{"formula": "BaMgRhGa2", "space_group": "P4/mmm", "property": "relaxed structure and formation energy", "method": {"name": "r²SCAN", "program": "dft", "known_error": "On alloys and other crystals with few anions or none in our tests, it missed measured formation enthalpies by 0.05 eV per atom and volumes by 1.5% on average. Its competing phases and elements may have used any of our builds. Put on one zero, their energies agreed within 0.13 meV per atom in nine of ten, but about one magnetic run in fifty ended in another state."}, "notes": ["A learned potential took the relaxation's first steps, and DFT finished it. No distortion of lower symmetry was looked for, except any that an order of spins or orbitals brings, so the crystal may be unstable against one.", "The hull is built from a list of measured and predicted phases of these elements, in the same method. Most of those were relaxed by a learned potential and then loosely by DFT, which in a few left the potential's cell as it was.", "In our tests the cohesive energies of 22 transition metals missed by 0.4 eV per atom on average, and a compound carries its elements' errors in proportion.", "The states at the Fermi level are averaged over about 0.1 eV.", "The formation energy is relative to bcc Ba, hcp Mg, fcc Rh and α-Ga.", "Our list of phases has no other structure of this formula, so none was compared."], "caution": "Some of these results are doubtful; see the notes after them.", "values": {"formation_energy_eV_per_atom": -0.539, "energy_above_hull_meV_per_atom": 45, "cohesive_energy_eV_per_atom": 3.51, "band_gap_eV": 0.0, "states_at_fermi_level_per_eV_per_atom": 0.52, "unenhanced_sommerfeld_coefficient_mJ_per_K2_per_mol_of_atoms": 1.22, "density_g_per_cm3": 5.7, "volume_Å3_per_atom": 23.52, "magnetic_order": "ferromagnetic", "kind_of_order_is_decided_in_this_method": true, "net_moment_μB_per_formula_unit": 0.5, "dimensions_of_bonding": 3, "is_polar": false, "nearest_neighbours_Å": {"Rh–Ga": 2.43, "Mg–Rh": 2.5, "Ba–Mg": 3.43}, "neighbours": {"Ba": "4 Mg at 3.43 Å and 8 Ga at 3.48 Å [cuboctahedron]", "Mg": "2 Rh at 2.50 Å (180° apart) and 4 Ba at 3.43 Å", "Rh": "4 Ga at 2.43 Å and 2 Mg at 2.50 Å", "Ga": "2 Rh at 2.43 Å (180° apart), 4 Ga at 3.43 Å, 4 Ba at 3.48 Å and 4 Mg at 3.48 Å"}, "lowest_mixture_of_other_formulas": [{"formula": "Mg3Rh2Ga", "space_group": "Fd-3m", "share_of_atoms": 0.4, "formation_energy_eV_per_atom": -0.551, "structure_is_by_analogy": true}, {"formula": "BaGa2", "space_group": "P6/mmm", "share_of_atoms": 0.25, "formation_energy_eV_per_atom": -0.577, "structure_is_from": "the Materials Project"}, {"formula": "Ba5Ga6", "space_group": "P6_3/mcm", "share_of_atoms": 0.183, "formation_energy_eV_per_atom": -0.515, "structure_is_from": "the Materials Project"}, {"formula": "BaRh2Ga2", "space_group": "Fddd", "share_of_atoms": 0.167, "formation_energy_eV_per_atom": -0.747, "structure_is_by_analogy": true}], "energy_above_that_mixture_meV_per_atom": 45}, "structure": {"cell": {"a": 4.853, "c": 4.994}, "sites": [["Ba", "1a", 0, 0, 0], ["Mg", "1c", 0.5, 0.5, 0], ["Rh", "1d", 0.5, 0.5, 0.5], ["Ga", "2e", 0, 0.5, 0.5]], "relaxed_in": "r²SCAN", "before_relaxation": {"source": "a calculated one from the Alexandria database", "space_group": "P4/mmm", "cell": {"a": 4.895, "c": 5.025}, "sites": [["Ba", "1a", 0, 0, 0], ["Mg", "1c", 0.5, 0.5, 0], ["Rh", "1d", 0.5, 0.5, 0.5], ["Ga", "2e", 0, 0.5, 0.5]]}}, "notes_on_the_results": {"notes": ["DFT often gives a metal weak moments that the real one lacks, so this one's may not be real."]}, "run_times": {"relaxation_and_ground_state": ["The learned potential PET-MAD, first guess at the structure, which DFT may not use (5 atoms): 13 s on 4 vCPUs (Intel Xeon).", "r²SCAN single point, 11 runs: from 7 s (5 atoms, 5×5×5 k-mesh, spin-polarised) to 17 s (10 atoms, 144 k-points, spin-polarised, light settings) on 4 vCPUs (AMD EPYC), summing to 2.1 min.", "r²SCAN relaxation (5 atoms, 320 k-points, spin-polarised, 5 steps): 21 s on 4 vCPUs (AMD EPYC).", "r²SCAN single point with band energies (5 atoms, 686 k-points, bands at 193 k-points, spin-polarised): 14 s on 16 vCPUs (AMD EPYC).", "Together these used 14 vCPU-minutes."]}}